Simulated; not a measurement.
{"formula": "Mg14CrVO16", "space_group": "P4/mmm", "property": "magnetic ordering temperature, exchange couplings and magnons", "method": {"name": "r²SCAN linear response, with a classical Monte Carlo", "program": "The DFT code and UppASD 6.0.2"}, "notes": ["The spins are turned slightly, with all the electrons free to relax, and the energy is mapped on E = −Σ J e·e over pairs of unit vectors, so a positive J favours parallel spins.", "The magnons are from linear spin-wave theory without anisotropy.", "The response leaves out the U with which the crystal was relaxed.", "The Curie–Weiss temperature is much rougher than an ordering temperature, and can have the wrong sign where couplings compete.", "A coupling's neighbours are the number of such pairs that an atom of its first site has, on average.", "The remaining notes are on the crystal's structure and ground state.", "In our tests on oxides, the gap in r²SCAN with a U missed measured ones by 0.5 eV on average, and was about as often too wide as too narrow.", "r²SCAN+U can choose the wrong magnetic order, or give one to a crystal that really has none."], "caution": "Some of these results are doubtful; see the notes after them.", "values": {"neel_temperature_K": null, "mean_field_temperature_K": 208, "curie_weiss_temperature_K": -157, "model_keeps_the_order": true, "magnon_bandwidth_meV": 37, "fastest_magnon_speed_km_per_s": 14, "slowest_magnon_speed_km_per_s": 1.2, "mean_spins_with_what_they_induce_μB": {"Cr": 3.99, "V": 2.96}, "chief_couplings": [{"pair": "Cr–Cr", "distance_Å": 4.19, "neighbours": 2, "spins": "opposed", "J_meV": -16.6}, {"pair": "V–V", "distance_Å": 4.19, "neighbours": 2, "spins": "opposed", "J_meV": -26.7}, {"pair": "Cr–V", "distance_Å": 6.01, "neighbours": 4, "spins": "opposed", "J_meV": -0.07}]}, "structure": {"cell": {"a": 8.494, "c": 4.191}, "sites": [["Mg", "2e", 0, 0.5, 0.5], ["Mg", "4k", 0.2503, 0.2503, 0.5], ["Mg", "4l", 0.2537, 0, 0], ["Mg", "4n", 0.2495, 0.5, 0], ["Cr", "1b", 0, 0, 0.5], ["V", "1d", 0.5, 0.5, 0.5], ["O", "1a", 0, 0, 0], ["O", "1c", 0.5, 0.5, 0], ["O", "2f", 0, 0.5, 0], ["O", "4j", 0.2497, 0.2497, 0], ["O", "4m", 0.2582, 0, 0.5], ["O", "4o", 0.2465, 0.5, 0.5]], "relaxed_in": "r²SCAN+U (U = 1 eV on Cr and 1 eV on V)", "starting_structure": "a calculated one from the Materials Project"}, "ground_state": {"method": "r²SCAN+U", "program": "dft", "energy_above_hull_meV_per_atom": 45, "magnetic_order": "antiferromagnetic"}, "notes_on_the_results": {"notes": ["In this calculation it is an insulator.", "All of one atom's couplings add up to: Cr +33.5, V +54.1 meV. In such a sum each counts as positive where it favours this order. The model fades them out between 7 and 14 Å, and each sum is of the faded ones, though the chief couplings are given whole. In the model, parallel spins lie 44 meV per spin above this order, with the structure held.", "In the model this order is stable against every small turn, so no spiral, canting or other order lies lower.", "In a classical Monte Carlo (UppASD) it orders at 18 K, against 208 K in mean field. Its couplings of over a twentieth of the strongest join the spins only into chains. The Monte Carlo's figure then rests on what little holds the order together, and on the shape of the sample that was simulated, so it isn't given as a value. Whether and where the real crystal orders would also depend on quantum fluctuations and on the anisotropy, which is left out.", "The response is on a k-mesh of 54 points, with a smearing of 0.05 eV.", "With the same couplings, quantum spins that all had one S would have mean-field and Curie–Weiss temperatures (S + 1)/S times as large as these classical ones. But the model's moments differ in size, and if the real spins do too, no such factor holds.", "For Cr, Mn, Fe and Ni, r²SCAN's couplings are usually too strong (judging by Alaei et al., arXiv:2504.15764). Classical spins order too low, which partly hides that in the temperature.", "The remaining notes are on the crystal's structure and ground state.", "The lowest calculated mixture of competing phases rests on the fitted energy of Cr, with which that metal's compounds are usually off by 0.1 eV for each of its atoms, and seldom by over 0.3. Alloys and other metal-rich compounds of Cr are left out in r²SCAN+U, and one of them might lower the mixture."]}, "run_times": {"this_property": ["r²SCAN single point (64 atoms, 36 k-points, spin-polarised, light settings): 28 s on 16 vCPUs (AMD EPYC).", "r²SCAN single point with exchange couplings (64 atoms, 54 k-points, spin-polarised): 4.5 min on 16 vCPUs (Intel Xeon).", "UppASD, classical Heisenberg Monte Carlo temperature scan with the model's ground state and spin waves (4 spins and 148 couplings per cell, supercells of some thousands of spins): 2.0 min on 2 vCPUs (AMD EPYC).", "Together these used 84 vCPU-minutes."]}}